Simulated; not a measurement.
{"formula": "SrCa2Te3", "space_group": "Immm", "property": "phonon spectrum", "method": {"name": "harmonic phonons by finite displacements in r²SCAN+rVV10", "program": "The DFT code for the forces and phonopy 4.13 for the interpolation, with our own scripts for the force constants and sums", "known_error": "In our tests of r²SCAN on insulators without moments, the highest optical frequency at Γ, without any longitudinal shift, was typically 1.3% from the measured one (91 crystals) and the entropy at 298 K 1.2% (62), with nine in ten within about 6 and 4%, but one soft polar mode was 30% too low."}, "notes": ["The force constants are from frozen waves at 12 distinct wavevectors, on a superlattice that is at least 15 Å across.", "The LO–TO splitting is from Born charges and ε∞ found by perturbation theory with r²SCAN.", "The optical frequencies at Γ are without the shift of the longitudinal modes.", "The sums over the modes are given whether or not the crystal survives to each temperature, and leave out anharmonicity and thermal expansion.", "An instability between the calculated wavevectors could be missed, as could a weak one to a uniform strain.", "The Debye temperature is that of a Debye spectrum with the same mean frequency, and can lie far from the usual one, which rests on the sound waves.", "The dispersion's lines are in the reciprocal axes of the conventional cell, and run from Γ up to the wave that doubles the primitive cell. A point with * is interpolated, which is least sure for the lowest branches, and can make a real mode imaginary. At ζ = 0 the longitudinal modes have their shift for that direction.", "Wavevectors q are in the reciprocal axes of the conventional cell.", "The values leave out spin–orbit coupling.", "The remaining notes are on the crystal's structure and ground state.", "The gap in r²SCAN+rVV10 is typically 20 to 30% too narrow, by our tests.", "With spin–orbit coupling a gap in r²SCAN+rVV10 is usually too narrow, so it needn't be nearer the real one than the gap without."], "values": {"has_imaginary_modes": false, "highest_frequency_cm-1": 212, "optical_frequencies_at_gamma_cm-1": [69, 76, 76, 86, 97, 105, 117, 133, 143, 149, 150, 155, 157, 167, 184], "highest_longitudinal_frequency_at_gamma_cm-1": 212, "frequencies_at_zone_boundary_cm-1": {"q = (0, 0, 1)": [43, 47, 54, 54, 66, 70, 81, 84, 88, 117, 144, 145, 147, 152, 155, 158, 186, 210], "q = (0, 1/2, 1/2)": [51, 56, 58, 64, 85, 89, 92, 107, 115, 116, 121, 128, 145, 153, 158, 171, 193, 207], "q = (1/2, 0, 1/2)": [52, 55, 61, 64, 77, 82, 87, 94, 103, 124, 137, 145, 146, 152, 153, 161, 171, 186], "q = (1/2, 1/2, 0)": [71, 76, 78, 81, 86, 90, 91, 108, 116, 120, 120, 129, 144, 155, 157, 161, 178, 206]}, "dispersion_cm-1": {"(ζ, 0, 0)": {"ζ = 0": [0, 0, 0, 69, 76, 77, 86, 97, 105, 119, 133, 143, 149, 150, 155, 167, 184, 211], "ζ = 1/4*": [33, 52, 63, 67, 70, 75, 76, 94, 97, 126, 133, 146, 149, 155, 160, 162, 169, 207], "ζ = 1/2": [52, 60, 64, 65, 65, 85, 89, 91, 107, 120, 137, 145, 146, 153, 154, 160, 169, 189], "ζ = 3/4*": [44, 49, 50, 50, 73, 77, 88, 106, 107, 128, 129, 147, 148, 155, 159, 166, 169, 177], "ζ = 1": [43, 47, 54, 54, 66, 70, 81, 84, 88, 117, 144, 145, 147, 152, 155, 158, 186, 210]}, "(0, ζ, 0)": {"ζ = 0": [0, 0, 0, 70, 76, 76, 86, 97, 105, 117, 133, 149, 150, 155, 157, 167, 184, 202], "ζ = 1/4*": [24, 24, 55, 75, 85, 86, 87, 93, 101, 117, 131, 145, 149, 150, 158, 177, 188, 197], "ζ = 1/2": [42, 42, 72, 79, 80, 86, 97, 98, 114, 117, 124, 126, 152, 152, 159, 163, 193, 208], "ζ = 3/4*": [51, 51, 62, 67, 68, 74, 89, 94, 97, 117, 128, 141, 148, 152, 152, 159, 194, 212], "ζ = 1": [43, 47, 54, 54, 66, 70, 81, 84, 88, 117, 144, 145, 147, 152, 155, 158, 186, 210]}, "(0, 0, ζ)": {"ζ = 0": [0, 0, 0, 69, 76, 76, 86, 99, 105, 117, 142, 143, 149, 150, 155, 157, 184, 212], "ζ = 1/4*": [12, 18, 24, 66, 71, 78, 88, 89, 109, 115, 143, 143, 149, 151, 155, 157, 184, 212], "ζ = 1/2": [24, 36, 47, 61, 63, 73, 79, 89, 107, 114, 144, 144, 148, 152, 155, 157, 184, 211], "ζ = 3/4*": [35, 52, 54, 57, 59, 69, 80, 81, 99, 116, 144, 144, 147, 152, 155, 158, 185, 210], "ζ = 1": [43, 47, 54, 54, 66, 70, 81, 84, 88, 117, 144, 145, 147, 152, 155, 158, 186, 210]}}, "density_of_states": {"bin_width_cm-1": 20, "percent_of_modes": [0, 2, 8, 17, 17, 8, 12, 20, 8, 6, 2]}, "mean_frequency_cm-1": 116, "mean_frequency_by_element_cm-1": {"Sr": 114, "Ca": 153, "Te": 92}, "debye_temperature_of_the_mean_frequency_K": 222, "widest_gap_cm-1": 0, "zero_point_energy_meV_per_atom": 21.5, "vibrational_free_energy_meV_per_atom": {"50 K": 21, "100 K": 14, "200 K": -12, "298 K": -50, "600 K": -211, "1000 K": -485}, "vibrational_entropy_J_per_K_mol_atoms": {"50 K": 6.3, "100 K": 17.3, "200 K": 32.4, "298 K": 41.9, "600 K": 59.1, "1000 K": 71.8}, "isochoric_heat_capacity_J_per_K_mol_atoms": {"50 K": 11.5, "100 K": 19.6, "200 K": 23.4, "298 K": 24.2, "600 K": 24.8, "1000 K": 24.9}, "isochoric_specific_heat_at_298_K_J_per_g_K": 0.264, "mean_on_site_force_constant_N_per_m": {"Sr": 74, "Ca": 58, "Te": 72}, "rms_displacement_along_one_axis_at_298_K_Å": {"Sr": 0.106, "Ca": 0.112, "Te": 0.103}, "rms_displacement_along_one_axis_at_0_K_Å": {"Sr": 0.045, "Ca": 0.056, "Te": 0.041}, "rms_displacement_by_axis_at_298_K_Å": {"Sr": {"a": 0.107, "b": 0.101, "c": 0.109}, "Ca": {"a": 0.111, "b": 0.116, "c": 0.11}, "Te": {"a": 0.102, "b": 0.103, "c": 0.102}}}, "structure": {"cell": {"a": 4.561, "b": 6.472, "c": 13.688}, "sites": [["Sr", "2a", 0, 0, 0], ["Ca", "4i", 0, 0, 0.3345], ["Te", "2d", 0.5, 0, 0.5], ["Te", "4j", 0.5, 0, 0.1738]], "relaxed_in": "r²SCAN+rVV10", "starting_structure": "a calculated one from the Alexandria database"}, "ground_state": {"method": "r²SCAN+rVV10", "program": "dft", "energy_above_hull_meV_per_atom": 11, "magnetic_order": "none"}, "notes_on_the_results": {"notes": ["The zone's boundary is listed only where a wave doubles the cell. The softest mode there has 62% of its kinetic energy on Te and 32% on Sr, and moves the atoms mostly along b.", "The spectrum has no gap wider than 6 cm⁻¹."]}, "run_times": {"this_property": ["r²SCAN+rVV10 single point, 9 runs (6 atoms, 128 k-points): 12 to 24 s each on 4 vCPUs (AMD EPYC), summing to 2.9 min.", "r²SCAN+rVV10 single point, 54 runs: from 7 s (12 atoms, 64 k-points) to 73 s (24 atoms, 32 k-points) on 16 vCPUs, summing to 26 min.", "r²SCAN DFPT permittivity and Born charges with their ground state (6 atoms, 72 k-points, further k-points of its own for the field's response): 48 s on 4 vCPUs (AMD EPYC).", "phonopy, phonon spectrum and thermal properties from given force constants (6 atoms): 3 s on 4 vCPUs (AMD EPYC).", "phonopy, phonon density of states from given force constants (6 atoms): 2 s on 4 vCPUs (AMD EPYC).", "phonopy, phonon dispersion from given force constants (6 atoms): 2 s on 4 vCPUs (AMD EPYC).", "Together these used 7.2 vCPU-hours."]}}